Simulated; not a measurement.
{"formula": "La2Ta3O8S2", "space_group": "Pnnm", "property": "orbital make-up of the electronic states", "method": {"name": "r²SCAN, with Löwdin's projections of the states", "program": "our DFT code", "known_error": "In our tests on 61 crystals, our DFT code and VASP agreed within 0.05 eV on a centre and 1 point on a share nine times in ten, but another choice of orbitals often changes a share by 10 to 60% of itself, and typically moves a centre by 0.1 eV, or by 0.3 for an early metal's d and 0.7 for a metal's p."}, "notes": ["Our DFT code projects the states on free atoms' orbitals, made orthogonal by Löwdin's method, and our own script averages over energy, so counts and shares are approximate.", "A shell's centre is the mean energy of the middle 80% of its filled states, over all its element's atoms, and its marks are the means around their 10% and 90% points. Its count includes its share of the bonds, so a formally empty shell has one too.", "What a shell has below the lowest energy that is counted, as in the 2s bands of N, O and F, is left out, so its count can be short.", "Energies are from the valence-band top, and states are counted down to −12 eV. A shell may have gaps between its marks, so its centre is a mean and needn't be a level. Weight in a distant band can pull a mark far out, and the centre too.", "The shares of the highest filled and the lowest empty state are means over any states that are degenerate with them. Those within 0.3 eV can differ, since a flatter band nearby can outweigh that state.", "The rest of the states lies in shells that aren't named, such as most elements' outer s, or in no orbital, as between the atoms. Most metals' empty p shells aren't projected on, so their neighbours' counts and shares take in part of that weight.", "The d shell of La is wide enough to take in part of the neighbours' states, so its weight in the filled states can be too high.", "The f shell of La is empty in the free atom, so its count is mixed in from other states, and its weight in the filled states depends much on the projection.", "r²SCAN puts the empty f levels of La too low, so their share of the lowest empty states can be too high.", "These states are calculated without spin–orbit coupling, which would split Ta 5d.", "The remaining notes are on the crystal's structure and ground state.", "The gap in r²SCAN is typically 20 to 30% too narrow, by our tests."], "structure": {"cell": {"a": 9.893, "b": 11.83, "c": 7.657}, "sites": [["La", "4g", 0.2055, 0.3353, 0], ["La", "4g", 0.2713, 0.8449, 0], ["Ta", "4e", 0, 0, 0.287], ["Ta", "8h", 0.1365, 0.5809, 0.2502], ["O", "4g", 0.1332, 0.554, 0], ["O", "4g", 0.3493, 0.0498, 0], ["O", "8h", 0.0558, 0.3976, 0.2559], ["O", "8h", 0.1969, 0.9756, 0.2656], ["O", "8h", 0.2129, 0.7226, 0.25], ["S", "4g", 0.0195, 0.1327, 0], ["S", "4g", 0.4822, 0.6536, 0]], "relaxed_in": "r²SCAN", "starting_structure": "a calculated one from the Materials Project"}, "values": {"filled_shells": {"La 5d": {"electrons_per_atom": 1.1, "centre_eV": -5.19, "lower_mark_eV": -7.2, "upper_mark_eV": -2.4}, "La 4f": {"electrons_per_atom": 0.2, "centre_eV": -4.38, "lower_mark_eV": -6.4, "upper_mark_eV": -2.2}, "Ta 5d": {"electrons_per_atom": 2.5, "centre_eV": -5.72, "lower_mark_eV": -7.7, "upper_mark_eV": -1.4}, "O 2p": {"electrons_per_atom": 4.8, "centre_eV": -5.3, "lower_mark_eV": -7.4, "upper_mark_eV": -3.7}, "S 3p": {"electrons_per_atom": 4.6, "centre_eV": -3.13, "lower_mark_eV": -5.1, "upper_mark_eV": -1.8}}, "shares_within_0.3_eV_of_the_valence_band_top_percent": {"Ta 5d": 78, "S 3p": 12, "La 5d": 3, "O 2p": 1, "La 4f": 1, "the rest": 6}, "shares_within_0.3_eV_of_the_conduction_band_bottom_percent": {"Ta 5d": 75, "O 2p": 9, "La 5d": 6, "La 4f": 6, "S 3p": 2, "the rest": 3}, "shares_of_the_highest_filled_state_percent": {"Ta 5d": 78, "S 3p": 9, "La 5d": 3, "O 2p": 1, "La 4f": 1, "the rest": 8}, "shares_of_the_lowest_empty_state_percent": {"Ta 5d": 80, "O 2p": 10, "La 5d": 7, "La 4f": 2, "the rest": 1}}, "ground_state": {"method": "r²SCAN", "program": "our DFT code", "energy_above_hull_meV_per_atom": 0, "magnetic_order": "none"}, "run_times": {"this_property": ["Our DFT code, r²SCAN single point with density of states (60 atoms, 36 k-points, 240-point k-mesh for the density of states): 4.8 min on 16 vCPUs (AMD EPYC)."]}}